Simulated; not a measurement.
{"step": "Rh(acac)* → Rh* + acac*", "abbreviations": {"acac": "acetylacetonate, C5H7O2"}, "face": "Rh(100)", "about": "Part of a network of reactions for the thermal atomic layer deposition of Rh on itself. The slab was cut from the crystal at rev-vdW-DF2's lattice (a = 3.811 Å), and is 7.6 Å thick, with its lowest 60% of atoms held. In rev-vdW-DF2 its surface energy is 14% above that of the lowest face that was tried, (111). In rev-vdW-DF2's tests of this slab with Cl, CO and an adatom, a finer k-mesh than the energies' moved an energy of adsorption by up to 0.01 eV (0.6%), a wider cell (where the site was the same) by 0.007 eV (0.4%), and more held layers by 0.02 eV (1.1%), where the percentages are of those energies' mean size.", "method": "Plane-wave PAW DFT in our DFT code. rev-vdW-DF2 made the structures and vibrations, from starts that learned potentials proposed, and r²SCAN+rVV10, optB88-vdW and RPBE are single points on those structures. optB88-vdW is close kin to rev-vdW-DF2, so their agreement shows little, and RPBE has no dispersion, so it binds large fragments too weakly. A star marks what is adsorbed. Each fragment is alone in its cell on a clean face, where a film that grows is crowded and rough. Energies are electronic, with no zero-point energy unless they say so. The slab is Rh80, with its lowest 48 atoms held, in a cell of 1.16 nm² by 25 Å, with a dipole correction. Its k-mesh is 2×2 shifted for structures and 3×3 for energies, which are extrapolated from a Gaussian smearing of 0.2 eV. Each energy had a search for lower electronic states. rev-vdW-DF2's also tested for a magnet, and the other methods have spin only where it found one. Wavenumbers are with the slab held still, so by the reduced mass the stretch of a bond to one of its atoms is too low, by up to about half where that atom is much the lighter. Reactants and products are each at their lowest found, and apart, from runs that aren't among those timed here. Atoms count as bonded within 1.22 times the sum of their covalent radii plus 0.1 Å, and hollows of different stacking aren't told apart.", "search": "The learned potential PET-MAD began 64 scans, and refined the lowest, which it also tried at 24 other places. Another learned potential climbed from 32 copies of the lowest tops. DFT tried 3 of the lowest paths, and a lower one may exist. Moves between sites and conformers are taken to be faster than the step. One calculator jumped between all these structures, which is the likely cause of any warning on its trajectory's energy.", "known_errors": ["Against 15 barriers of small molecules on Ru, Rh, Ir and NiAl, derived from measurements (three are those of functionals that match molecular beams, one of them RPBE), the mean absolute error was 0.41 eV (46% of the mean size) in rev-vdW-DF2, 0.50 (55%) in r²SCAN+rVV10, 0.35 (39%) in optB88-vdW and 0.16 (18%) in RPBE. On average rev-vdW-DF2 put the 7 from the gas 0.56 eV (77%) too low, the 5 splittings on the surface 0.29 eV (31%) too low and the 3 recombinations 0.28 eV (22%) too high. In rev-vdW-DF2, 29 differences between them of over 0.2 eV (0.87 on average) were 58% off, and 86% had the right sign. So rev-vdW-DF2 missed our pass mark (0.2 eV and 25%, with differences under 50% off and 85% right in sign). RPBE met it. Trends between faces are barely tested. No measured case had a halogen, a precursor or a large ligand, or was on Mo or a silicide.", "In all 26 whole reactions that were checked against tabulated enthalpies (of metal halides, carbonyls and RuO₄), all four methods put the way from the gaseous precursor to the film too far uphill, by a mean 1.6 to 1.9 eV a molecule (47% to 57% of the mean size). Their spread doesn't show this error, and how it's shared among the steps is unknown.", "A random 162 steps were searched again on PET-MAD alone, about three times as hard and from another seed. In rev-vdW-DF2 its top was over 0.1 eV lower (about 14% of a typical barrier) in 24, and that much higher in 11. Only 10 of the lower ones were converged saddles that lead to the products, and those were at most 0.5 eV lower.", "As a test of the program alone, VASP made r²SCAN+rVV10 single points on the same structures for 1099 steps of smaller fragments without spin. Its barriers differed from our DFT code's by a mean 0.004 eV (0.6% of their mean size), and by at most 0.03."], "outcome": "The top is a saddle that was converged on DFT's forces, with a negative curvature along its mode. DFT relaxations from its two sides gave the structures before and after it. Those could stop at 0.05 eV/Å, so either may be a shelf and no true minimum.", "top_above_the_reactants_eV": {"rev-vdW-DF2": 0.86, "r²SCAN+rVV10": 0.87, "optB88-vdW": 0.84, "RPBE": 0.85, "range": "0.03 eV, 4% of their mean size (0.03 eV without RPBE)"}, "reaction_energy_eV": {"rev-vdW-DF2": 0.09, "r²SCAN+rVV10": 0.14, "optB88-vdW": 0.07, "RPBE": -0.04, "range": "0.18 eV, of values near zero (0.07 eV without RPBE)", "signs": "differ, but only by RPBE's"}, "rates": {"about": "By transition-state theory, at kT/h over the highest in free energy of the top and the two sides, with no tunnelling, diffusion or count of equivalent paths. Where two fragments meet, a constant is per site, and is to be multiplied by both coverages. The adsorbate's atoms vibrate harmonically on a rigid slab, with imaginary modes and those under 50 cm⁻¹ raised to that, which understates the entropy of what is loosely bound.", "°C": [200, 300, 400], "forward": {"rev-vdW-DF2_zero_point_change_to_the_top_eV": -0.03, "rev-vdW-DF2_prefactor_over_the_top_at_300_°C_per_s": "1.2e+13", "log10_rate_constant_per_s": {"rev-vdW-DF2": [4.2, 5.8, 6.9], "r²SCAN+rVV10": [4.2, 5.8, 6.9], "optB88-vdW": [4.5, 6.0, 7.1], "RPBE": [4.3, 5.9, 7.0], "range": [0.3, 0.2, 0.2], "range_without_RPBE": [0.3, 0.2, 0.2]}}, "backward": {"rev-vdW-DF2_zero_point_change_to_the_top_eV": -0.05, "rev-vdW-DF2_prefactor_over_the_top_at_300_°C_per_s": "8.3e+12", "log10_rate_constant_per_s": {"rev-vdW-DF2": [5.2, 6.6, 7.5], "r²SCAN+rVV10": [5.7, 7.0, 7.9], "optB88-vdW": [5.2, 6.6, 7.6], "RPBE": [3.8, 5.5, 6.6], "range": [1.9, 1.5, 1.3], "range_without_RPBE": [0.5, 0.4, 0.4]}}}, "in_rev-vdW-DF2": {"apart": {"Rh(acac)*": "Rh to 4 Rh; C to 1 Rh (×3); O to 1 Rh", "Rh*": "Rh to 4 Rh", "acac*": "C to 1 Rh (×2); O to 1 Rh (×2); C to 2 Rh"}, "along_the_path": {"before": {"eV_against_the_top_on_the_structures_mesh": -0.14, "parting_Rh1–O7_Å": 2.24, "bonded": "Rh to 4 Rh; C to 1 Rh (×3); O to 1 Rh (×2)"}, "top": {"eV_against_the_top_on_the_structures_mesh": 0.0, "parting_Rh1–O7_Å": 2.83, "bonded": "Rh to 4 Rh; C to 1 Rh (×3); O to 1 Rh (×2)"}, "after": {"eV_against_the_top_on_the_structures_mesh": -0.08, "parting_Rh1–O7_Å": 3.24, "bonded": "Rh to 4 Rh; C to 1 Rh (×3); O to 2 Rh; O to 1 Rh"}}, "at_the_top": {"bonds_to_the_slab_Å": {"Rh1–Rh(s)": [2.5, 2.51, 2.54, 2.58], "C6–Rh(s)": [2.27], "O7–Rh(s)": [2.15], "C8–Rh(s)": [2.12], "C10–Rh(s)": [2.21], "O15–Rh(s)": [2.07]}, "own_bonds_Å": {"C2–C6": 1.52, "C6–O7": 1.33, "C6–C8": 1.48, "C8–C10": 1.46, "C10–C11": 1.51, "C10–O15": 1.33}, "bader_charge_e": -0.73, "bader_charges_e": {"Rh1": 0.02, "C2": 0.03, "C6": 0.58, "O7": -1.01, "C8": -0.14, "C10": 0.61, "C11": 0.01, "O15": -1.01}, "work_function_eV": {"clean": 5.37, "with_it": 4.62}, "d_band_centre_of_the_bonded_atoms_when_clean_eV": -1.69, "largest_move_of_a_slab_atom_Å": 0.13, "wavenumbers_cm-1": "125i 61 93 108 120 127 142 150 163 174 207 270 278 319 364 398 481 526 533 550 725 844 852 956 963 967 988 1116 1186 1207 1227 1297 1329 1341 1391 1402 1417 1428 2703 2906 2915 2967 2998 3010 3050", "structure_Å": "Rh1 0.00 0.00 1.69; C2 -4.61 1.04 3.08; H3 -4.34 0.72 4.11; H4 -5.63 0.71 2.88; H5 -4.57 2.13 3.03; C6 -3.59 0.47 2.11; O7 -2.53 1.25 1.94; C8 -3.37 -0.99 1.95; H9 -2.30 -1.28 2.04; C10 -4.30 -2.11 2.12; C11 -5.64 -2.02 2.83; H12 -5.47 -1.92 3.91; H13 -6.19 -2.94 2.64; H14 -6.25 -1.16 2.50; O15 -3.81 -3.34 2.03; Rh(s) -1.42 -1.38 0.04; Rh(s) -1.42 1.41 0.11; Rh(s) 1.27 -1.38 0.03; Rh(s) 1.29 1.39 0.04; Rh(s) -4.19 1.33 0.09; Rh(s) -4.23 -1.35 0.05; Rh(s) -4.14 -4.03 0.10"}}, "run_times": ["a search for a fragment's poses with the learned potential PET-MAD (95 atoms): 1,344 s on 16 vCPUs (Intel Xeon).", "a search for a step's saddles with the learned potential PET-MAD (95 atoms): 1,719 s on 16 vCPUs (Intel Xeon).", "rev-vdW-DF2 search for a saddle and its ends in our DFT code, with the learned potential PET-MAD choosing the steps, 2 runs (95 atoms): 816 to 1,228 s each on 16 vCPUs (AMD EPYC, Intel Xeon).", "rev-vdW-DF2 relaxation of a slab in our DFT code (80 atoms): 67 s on 16 vCPUs (Intel Xeon).", "rev-vdW-DF2 single point on a slab in our DFT code, with a search for lower electronic states, 3 runs (80 to 95 atoms): 36 to 563 s each on 16 vCPUs (AMD EPYC).", "r²SCAN+rVV10 single point on a slab in our DFT code, with a search for lower electronic states, 2 runs (80 to 95 atoms): 157 to 705 s each on 16 vCPUs (AMD EPYC, Intel Xeon).", "optB88-vdW single point on a slab in our DFT code, with a search for lower electronic states, 2 runs (80 to 95 atoms): 129 to 262 s each on 16 vCPUs (Intel Xeon).", "RPBE single point on a slab in our DFT code, with a search for lower electronic states, 2 runs (80 to 95 atoms): 106 to 153 s each on 16 vCPUs (Intel Xeon).", "searches for saddles and their ends with a learned potential, and not DFT (95 atoms): 9 s on one shared H100.", "rev-vdW-DF2 force constants of an adsorbate by finite differences in our DFT code, 3 runs (95 atoms): 729 to 1,406 s each on 16 vCPUs (Intel Xeon)."]}